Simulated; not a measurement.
{"film": "amorphous In–Ga–Zn oxide (In:Ga:Zn = 1:1:2)", "defect": "an oxygen vacancy", "method": "Plane-wave PAW DFT in VASP 6.6.1, with the potentials In_d, Ga_d_GW, Zn, O and H, at 450 eV, in a periodic amorphous cell of about 72 metal atoms, made self-consistent at the one k-point (¼, ¼, ¼). Each run begins with a rough one in PBEsol, which in a charged cell gives a BRMIX warning, as it starts from neutral atoms. Every run is a single point at a structure that r²SCAN relaxed in our DFT code, in a cell that a learned potential had quenched. A defect's structure is a minimum from a search about one site. It needn't be the lowest there, nor its charge the stable one. The cell has one defect for about 100 O, and a uniform background cancels any charge. Its O are matched to the perfect film's by the least movement, which also names any vacant site, and a distance from the defect is from the nearest of that site and its H. r²SCAN and LAK are meta-GGAs, and HSE06 is a screened hybrid. A quadrupole coupling, as NMR sees it, is C_Q = eQV_zz/h, where V_zz is the largest principal value in size of the electric field gradient at the nucleus, with the atoms at rest and no spin. η is that tensor's asymmetry, from 0 to 1, and near 1 the sign of C_Q means little. Q is 2.85783 for ²H, −25.58 for ¹⁷O, 772 for ¹¹⁵In, 107 for ⁷¹Ga and 122 for ⁶⁷Zn, in mb (Pyykkö, Mol. Phys. 116, 1328, 2018), the last good to 8%. The cores are frozen, so their polarisation is left out. The atoms described are any H, any hydroxyl's O, the nearest metal to any H on metal and, where electrons are trapped, the nearby metal or pair of metals whose spheres gain most s electrons in r²SCAN. Beside an H, those must also match the metals that hold the electrons in our DFT code. If that leaves no O or no metal, the most changed one is added, which is that within 4 Å whose 1s level the defect moves most, up or down. In, Ga and Zn count as bonded to O within 2.65, 2.35 and 2.5 Å, and to H within 2.45, 2.2 and 2.25, and H to O within 1.3.", "film's_making": "The film is modelled by 8 cubic, periodic and stoichiometric cells of 162 atoms, with no surface and no hydrogen of their own. A learned potential cooled each from a melt, at 30 K/ps from 1,900 to 700 K, at no pressure. Most compositions were cooled more slowly, but those like this one then tend to crystallise. r²SCAN relaxed the cells to zero pressure, though a cube keeps a shear stress of about 1 GPa, and aged them: it put a vacancy (neutral, and +2) or a proton at each O, or a hydride beside each metal atom, relaxed, undid that and relaxed again, and kept any form that was over 0.04 eV lower with no O–O or metal–metal bond. A wider search can still find lower ones. A sputtered or ALD film isn't made so, and its structure may differ.", "known_errors": "Against PySCF's r²SCAN with all electrons in 11 small molecules, the gradients at In, Ga and Zn were on average 10 to 12% too small with the usual potentials, and 2 to 4% with semicore ones, which free the next s and p shells. With either they were about 4% too small at O, and 3% too large at H. In four cells of amorphous InGaZnO₄, semicore potentials raised In's by 10%, Ga's by 9% and Zn's by 4%. No value here is corrected for that. In five defects' cells with the usual potentials, a cutoff of 600 eV or four k-points moved an element's in r²SCAN by under 1% on average. No larger cell was tried, and no second code has repeated a film.", "lab_check": "Against seven measured couplings of Zn, Ga and O in crystalline oxides and hydroxides, r²SCAN's median miss was 20%, which misses our bar of 15%, LAK's 20% and HSE06's 18%. r²SCAN's were 20 to 26% too small at three Ga, 43% at the one Zn, and up to 17% too large at three O. With semicore potentials, which we tried afterwards, its median miss was 18%. We found none at In or H, or in a film.", "series": "Quadrupole couplings: oxygen vacancies in amorphous In–Ga–Zn oxide (In:Ga:Zn = 1:1:2)", "cell": {"name": "cell 3, site 122", "atoms_with_no_defect": "In18 Ga18 Zn36 O90", "side_Å": 12.61, "film's_density_g/cm³": 5.67}, "charge": "0", "metals_about_the_vacant_site_in_the_perfect_film": "InGaZn2", "atoms_within_4_Å_of_the_defect_or_described_below,_by_their_numbers_in_this_cell,_xyz_in_Å": "the vacant site: 0.00 0.00 0.00; Zn 62: 1.35 -0.76 0.46; In 15: -1.18 -1.47 0.06; O 72: 1.04 0.76 1.76; Zn 51: -0.84 1.24 1.69; O 154: -0.34 2.02 -1.23; Ga 31: -0.55 0.54 -2.38; O 138: -2.28 0.01 1.21; O 149: -0.90 -1.45 -2.20; O 140: 2.91 -0.34 -0.62; O 112: 1.15 0.10 -2.97; Zn 56: 1.85 2.34 1.25; O 94: -2.56 0.62 -1.90; O 73: 1.96 -2.46 1.36; O 81: -1.00 -3.04 1.59; Zn 46: 2.69 0.96 -2.13; In 2: -2.34 2.61 -0.88; O 88: -1.81 2.83 1.35; O 132: -3.24 -1.92 -0.67; Zn 54: 0.92 0.36 3.71; Ga 18: 0.58 -2.85 2.53; Zn 60: 0.94 3.51 -1.49; O 90: -1.08 0.68 3.72; Zn 55: 2.94 -2.24 -1.40", "about_this_form": ["In r²SCAN this form's highest filled level lies over the conduction edge or within 0.3 eV of it, so in a larger cell the band may take its electrons.", "The film doesn't go back once this defect is undone, so its changes include a lasting rearrangement."], "nuclei": [{"nucleus": "¹⁷O of atom 81", "is": "the most changed O within 4 Å", "neighbours_(and_how_many_O_each_metal_has)": "Ga at 1.85 Å (4 O), In at 2.08 Å (5 O), In at 2.19 Å (4 O)", "from_the_defect_Å": 3.57, "in_the_perfect_film": "Ga at 1.86 Å (4 O), In at 2.08 Å (5 O), In at 2.09 Å (5 O)", "moved_from_there_Å": 0.18, "in_the_perfect_film_in_r²SCAN": {"C_Q_MHz": 5.33, "η": 0.29}, "C_Q_MHz": {"r²SCAN": 4.36, "LAK": 3.98, "HSE06": 4.65}, "η": {"r²SCAN": 0.57, "LAK": 0.62, "HSE06": 0.57}}, {"nucleus": "¹¹⁵In of atom 15", "is": "a metal with a share of the trapped electrons", "neighbours": "O at 2.17, 2.19, 2.23 and 2.28 Å; nearest metal Zn at 2.66 Å", "from_the_defect_Å": 1.89, "in_the_perfect_film": "O at 2.08, 2.11, 2.12, 2.12 and 2.16 Å; nearest metal Ga at 2.94 Å", "moved_from_there_Å": 0.28, "s_electrons_gained_in_r²SCAN": 0.16, "in_the_perfect_film_in_r²SCAN": {"C_Q_MHz": 108, "η": 0.71}, "C_Q_MHz": {"r²SCAN": -222, "LAK": -238, "HSE06": -242}, "η": {"r²SCAN": 0.86, "LAK": 0.79, "HSE06": 0.81}}, {"nucleus": "⁶⁷Zn of atom 62", "is": "a metal with a share of the trapped electrons", "neighbours": "O at 1.94, 2.02 and 2.02 Å; nearest metal In at 2.66 Å", "from_the_defect_Å": 1.62, "in_the_perfect_film": "O at 1.90, 1.95, 1.96 and 2.12 Å; nearest metal Zn at 2.86 Å", "moved_from_there_Å": 0.96, "s_electrons_gained_in_r²SCAN": 0.06, "in_the_perfect_film_in_r²SCAN": {"C_Q_MHz": -23.7, "η": 0.51}, "C_Q_MHz": {"r²SCAN": 14.4, "LAK": -14.8, "HSE06": -14.8}, "η": {"r²SCAN": 0.94, "LAK": 0.96, "HSE06": 0.94}}], "other_atoms_within_4_Å": {"columns": "the atom (and its neighbours), its distance from the defect in Å, C_Q in MHz in the perfect film in r²SCAN, the same here in r²SCAN, LAK and HSE06, and η here in r²SCAN", "rows": ["O 72 (Zn4) 2.18 -2.62 1.53 1.47 1.62 0.47", "Zn 51 (4 O) 2.26 29.5 26.2 26.6 26.9 0.80", "O 154 (InGaZn, was InGaZn2) 2.39 3.58 3.47 3.24 3.64 0.64", "Ga 31 (5 O) 2.50 -19.9 24.7 25.1 25.8 0.79", "O 138 (In2GaZn) 2.58 -2.76 -3.20 -3.07 -3.30 0.59", "O 149 (In2GaZn) 2.79 3.26 -4.17 -4.07 -4.51 0.61", "O 140 (GaZn3) 2.99 -1.15 -2.45 -2.31 -2.53 0.10", "O 112 (GaZn2) 3.18 6.21 5.89 5.58 6.07 0.04", "Zn 56 (3 O, was 4 O) 3.23 -18.5 51.3 52.1 52.1 0.46", "O 94 (In2GaZn) 3.25 3.90 2.74 -2.64 2.87 0.98", "O 73 (GaZn2, was GaZn3) 3.43 3.08 4.13 3.83 4.26 0.48", "Zn 46 (4 O) 3.57 -15.1 -16.8 -17.0 -17.5 0.96", "In 2 (6 O) 3.61 -204 167 167 177 0.87", "O 88 (InZn3) 3.62 -1.18 -1.44 -1.37 -1.42 0.80", "O 132 (In2Zn2) 3.83 -2.19 -2.13 -2.02 -2.24 0.77", "Zn 54 (4 O) 3.84 26.1 20.3 20.8 20.9 0.95", "Ga 18 (4 O) 3.85 -11.4 12.1 12.2 12.7 0.18", "Zn 60 (4 O) 3.92 -16.8 -14.0 -14.1 -14.6 0.52", "O 90 (InGaZn3, was InGaZn2) 3.93 1.68 -1.86 -1.73 -1.98 0.45", "Zn 55 (4 O) 3.95 -32.2 33.9 34.6 34.5 0.89"]}, "run_times": ["r²SCAN ground state, with core levels and field gradients, in VASP, 2 runs (161 to 162 atoms): 397 to 491 s each on 16 vCPUs (AMD EPYC, Intel Xeon).", "LAK ground state, with core levels and field gradients, in VASP (161 atoms): 844 s on 16 vCPUs (AMD EPYC).", "HSE06 ground state, with core levels and field gradients, in VASP (161 atoms): 3,301 s on 16 vCPUs (AMD EPYC)."]}